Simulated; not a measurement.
{"formula": "Zr2InN", "space_group": "R-3m", "property": "electron–phonon coupling and superconductivity", "method": {"name": "Harmonic phonons and their coupling to the electrons by linear response in r²SCAN, without spin–orbit coupling, and then the isotropic Eliashberg equations, with an assumed μ* of 0.13, the conventional value (arXiv:cond-mat/9604124), which we take at the phonons' root mean square energy", "program": "dft", "known_error": "In our tests on 39 superconductors it gave 0.3 to 5.5 times the measured transition temperature, and typically 1.3 times, on 20 its λ was typically 1.5 times the value inferred from experiment, and a few metals that hardly superconduct, or don't, got transitions of up to 12 K."}, "notes": ["The mesh of phonons stands for a supercell 12 Å wide. The electrons' smearing of 0.4 eV, with which the phonons were calculated, can hide a weak charge-density wave. For the sums over the Fermi surface, the phonons and their coupling were interpolated onto a much denser mesh.", "Our own script gets the gap at 0 K, which is Δ and not 2Δ, from the isotropic transition by Mitrović's fit, the coherence length from that gap, and the penetration depth from λ and the plasma energy, as means over directions for a crystal without defects."], "caution": "Some of these results are doubtful; see the notes after them.", "values": {"electron_phonon_coupling_lambda": 0.45, "lambda_by_the_element_that_moves": {"Zr": 0.26, "In": 0.11, "N": 0.08}, "three_lowest_branches_share_of_lambda_percent": 27, "most_strongly_coupled_share_of_the_zone_that_gives_half_of_lambda_percent": 40, "superconducting_temperature_K": 0.86, "superconducting_temperature_at_other_mu_star_K": {"0.10": 1.7, "0.16": 0.37}, "superconducting_temperature_anisotropic_K": 0.92, "superconducting_temperature_by_mcmillans_formula_K": 1.0, "superconducting_temperature_by_allen_and_dynes_formula_K": 1.0, "superconducting_gap_meV": 0.13, "london_penetration_depth_nm": 61, "coherence_length_nm": 550, "sommerfeld_coefficient_with_phonon_enhancement_mJ_per_K2_per_mol_of_formula_units": 5.6, "states_of_both_spins_at_fermi_level_per_eV_per_atom": 0.41, "plasma_energy_eV": 3.9, "root_mean_square_fermi_speed_1e6_m_per_s": 0.5, "coupling_weighted_logarithmic_mean_phonon_energy_meV": 22, "coupling_weighted_root_mean_square_phonon_energy_meV": 30, "lambda_times_mean_square_phonon_energy_meV2": 400, "phonon_energy_below_which_half_of_lambda_lies_meV": 21, "highest_phonon_energy_meV": 63}, "structure": {"cell": {"a": 3.283, "c": 22.471}, "sites": [["Zr", "6c", 0, 0, 0.2226], ["In", "3a", 0, 0, 0], ["N", "3b", 0, 0, 0.5]], "relaxed_in": "r²SCAN", "starting_structure": "a calculated one from the Alexandria database"}, "ground_state": {"method": "r²SCAN", "program": "dft", "energy_above_hull_meV_per_atom": 37, "magnetic_order": "none"}, "notes_on_the_results": {"notes": ["The anisotropic transition temperature is from equations that let the gap vary over the Fermi surface, and follow the density of states away from the Fermi level. At a quarter of that temperature, the middle 90% of the states at the Fermi level have gaps of 0.109 to 0.165 meV, a spread of 41% of their mean. With a transition under 1 K, that spread is unsure, and isn't among the values.", "With an eighth of the points on the mesh for the Fermi surface, λ comes out within 1%, and the transition within 0.1 K. The full mesh's density of states is within 3% of the converged one. The phonons' own mesh wasn't refined. The phonons were calculated directly at none of the wavevectors that would double the primitive cell, so an instability there could be missed.", "The remaining notes are on the crystal's structure and ground state.", "The crystal lies 37 meV per atom above another structure of this formula, one from the Materials Project in space group P6_3/mmc."]}, "run_times": {"this_property": ["r²SCAN single point (4 atoms, 121 k-points): 5 s on 4 vCPUs (Intel Xeon).", "r²SCAN relaxation (4 atoms, 675 k-points, 3 steps): 12 s on 4 vCPUs (Intel Xeon).", "r²SCAN relaxation (4 atoms, 3,200 k-points, 4 steps): 11 s on 16 vCPUs (Intel Xeon).", "r²SCAN DFPT electron–phonon coupling with its ground state, Boltzmann resistivity and Eliashberg equations (4 atoms, 675 k-points, 25-point q-mesh, 12,800-point fine k- and q-mesh): 40 min on 16 vCPUs (Intel Xeon).", "Together these used 11 vCPU-hours."]}}